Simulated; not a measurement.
{"formula": "DyIr2Si2", "space_group": "I4/mmm", "property": "electron–phonon coupling and superconductivity", "method": {"name": "Harmonic phonons and their coupling to the electrons by linear response in r²SCAN, without spin–orbit coupling, and then the isotropic Eliashberg equations, with an assumed μ* of 0.13, the conventional value (arXiv:cond-mat/9604124), which we take at the phonons' root mean square energy", "program": "our DFT code", "known_error": "In our tests on 39 superconductors it gave 0.3 to 5.5 times the measured transition temperature, and typically 1.3 times, on 20 its λ was typically 1.5 times the value inferred from experiment, and a few metals that hardly superconduct, or don't, got transitions of up to 12 K, but no crystal in those tests has 4f moments."}, "notes": ["The mesh of phonons stands for a supercell 11 Å wide. The electrons' smearing of 0.4 eV, with which the phonons were calculated, can hide a weak charge-density wave. For the sums over the Fermi surface, the phonons and their coupling were interpolated onto a much denser mesh.", "A transition temperature of zero means that none was found down to 0.1 K.", "Our own script gets the gap at 0 K, which is Δ and not 2Δ, from the isotropic transition by Mitrović's fit, the coherence length from that gap, and the penetration depth from λ and the plasma energy, as means over directions for a crystal without defects.", "The remaining notes are on the crystal's structure and ground state.", "Dy is calculated as trivalent, with its 4f electrons held in the core, so their moment and levels are left out. Its PAW file is pslibrary's, regenerated with an added f projector that was set by agreement with VASP.", "The ground state's values with spin–orbit coupling are our DFT code's without it, plus the changes that VASP finds in r²SCAN, since our DFT code can't add it with our PAW files that hold 4f electrons in the core."], "caution": "Some of these results are doubtful; see the notes after them.", "values": {"electron_phonon_coupling_lambda": 0.35, "lambda_by_the_element_that_moves": {"Dy": 0.1, "Ir": 0.15, "Si": 0.1}, "three_lowest_branches_share_of_lambda_percent": 30, "most_strongly_coupled_share_of_the_zone_that_gives_half_of_lambda_percent": 33, "superconducting_temperature_without_4f_moments_K": 0.11, "superconducting_temperature_at_other_mu_star_without_4f_moments_K": {"0.10": 0.33, "0.16": 0}, "superconducting_temperature_anisotropic_without_4f_moments_K": 0.15, "superconducting_temperature_by_mcmillans_formula_without_4f_moments_K": 0.12, "superconducting_temperature_by_allen_and_dynes_formula_without_4f_moments_K": 0.13, "superconducting_gap_without_4f_moments_meV": 0.016, "london_penetration_depth_without_4f_moments_nm": 51, "coherence_length_without_4f_moments_nm": 5500, "sommerfeld_coefficient_with_phonon_enhancement_mJ_per_K2_per_mol_of_formula_units": 6.3, "states_of_both_spins_at_fermi_level_per_eV_per_atom": 0.4, "plasma_energy_eV": 4.5, "root_mean_square_fermi_speed_1e6_m_per_s": 0.57, "coupling_weighted_logarithmic_mean_phonon_energy_meV": 19, "coupling_weighted_root_mean_square_phonon_energy_meV": 29, "lambda_times_mean_square_phonon_energy_meV2": 290, "phonon_energy_below_which_half_of_lambda_lies_meV": 14, "highest_phonon_energy_meV": 62}, "structure": {"cell": {"a": 4.058, "c": 9.911}, "sites": [["Dy", "2a", 0, 0, 0], ["Ir", "4d", 0, 0.5, 0.25], ["Si", "4e", 0, 0, 0.3781]], "relaxed_in": "r²SCAN", "starting_structure": "a calculated one from the Materials Project"}, "ground_state": {"method": "r²SCAN", "program": "our DFT code", "energy_above_hull_meV_per_atom": 0, "magnetic_order_without_4f_moments": "none"}, "notes_on_the_results": {"notes": ["The density of states is averaged over much less than 0.1 eV, and a mean over that range differs from it.", "The anisotropic transition temperature is from equations that let the gap vary over the Fermi surface, and follow the density of states away from the Fermi level. At a quarter of that temperature, the middle 90% of the states at the Fermi level have gaps of 0.016 to 0.028 meV, a spread of 59% of their mean. With a transition under 1 K, that spread is unsure, and isn't among the values.", "With an eighth of the points on the mesh for the Fermi surface, λ comes out within 1%, and the transition within 0.1 K. The full mesh's density of states is within 3% of the converged one. The phonons' own mesh wasn't refined. At q = (0.5, 0, 0.5) in the reciprocal axes of the cell that is given, where a distortion would double the primitive cell, the phonons are merely interpolated, so an instability there could be missed.", "The Fermi level lies on a narrow peak, where the density of states is 29% above its mean over about 0.2 eV either way. The smeared phonons don't feel that peak, and scattering would wash it out, so λ may be too high. The 4f moments of Dy, which would break the pairs and could remove any transition, are left out. Spin–orbit coupling is left out, which may matter with Ir.", "The remaining notes are on the crystal's structure and ground state.", "Learned potentials relaxed some other structures of this formula and put them higher, and DFT didn't calculate them, so one may still be lower."]}, "run_times": {"this_property": ["Our DFT code, r²SCAN single point, 2 runs (5 atoms): 6 s (128 k-points) and 12 s (1,125 k-points) on 4 vCPUs (Intel Xeon).", "Our DFT code, r²SCAN relaxation (5 atoms, 512 k-points, 4 steps): 14 s on 4 vCPUs (Intel Xeon).", "Our DFT code, r²SCAN DFPT electron–phonon coupling with its ground state, Boltzmann resistivity and Eliashberg equations (5 atoms, 432 k-points, 16-point q-mesh, 8,192-point fine k- and q-mesh): 2.0 h on 16 vCPUs (Intel Xeon).", "Together these used 32 vCPU-hours."]}}